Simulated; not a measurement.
{"formula": "K2Se2O7", "space_group": "C2/c", "property": "lattice thermal conductivity", "of": {"temperature_K": 600}, "method": {"name": "the phonons' Boltzmann equation with three-phonon, four-phonon and isotope scattering, and wave-like tunnelling between branches, on forces from r²SCAN", "program": "The DFT code, phono3py 4.13 and FourPhonon 1.3, with our own scripts for the force constants", "known_error": "In our tests near 300 K, some in PBEsol, crystals that were too anharmonic for this method or had imaginary modes came out at 0.3 to 4 times the measured value."}, "notes": ["The crystal is taken as perfectly ordered, and any mixing of its elements on one kind of site, as in a solid solution, would usually lower the conductivity, and greatly if their masses differ widely.", "An element's sites are numbered in the order in which the structure lists them.", "Wavevectors q are in the reciprocal axes of the conventional cell.", "The remaining notes are on the crystal's structure and ground state.", "The gap in r²SCAN is typically 20 to 30% too narrow, by our tests."], "caution": "Some of these results are doubtful; see the notes after them.", "structure": {"cell": {"a": 12.833, "b": 7.536, "c": 7.499, "beta": 93.84}, "sites": [["K", "8f", 0.1454, 0.1469, 0.3668], ["Se", "8f", 0.1064, 0.321, 0.8717], ["O", "4e", 0, 0.5655, 0.25], ["O", "8f", 0.0557, 0.1988, 0.0216], ["O", "8f", 0.1632, 0.2001, 0.7279], ["O", "8f", 0.174, 0.4889, 0.9462]], "relaxed_in": "r²SCAN", "starting_structure": "a calculated one from the Materials Project"}, "values": {"conductivity_W_per_m_K": null}, "ground_state": {"method": "r²SCAN", "program": "dft", "energy_above_hull_meV_per_atom": 0, "magnetic_order": "none"}, "notes_on_the_results": {"notes": ["The conductivity isn't settled, since at 600 K the calculated widths of its phonons are on average 41.6% of their frequencies, counting none as over 100%, and we trust this perturbation theory only up to 8%. Without four-phonon scattering, whose calculated rates are unsure once they are so high, the mean width would be 9.6%. The fitted force constants give no imaginary phonon.", "The solution itself came to 0.78 W/(m K), as a mean over directions. That and the figures below may be far off, and count as no values. In our tests, crystals that were too anharmonic mostly came out at 0.4 to 0.9 times their measured conductivities, but CuI at 4 times. The force constants were fitted to the forces in 70 randomly displaced supercells, with Born charges found by perturbation theory with r²SCAN.", "By direction, the solution came to 0.73 W/(m K) along a, 0.81 along b and 0.81 along c, and its principal values are 0.67, 0.81 and 0.86. The lowest lies 31° from the normal to b and c.", "The heat capacity is 2.30 MJ/(m³ K). In displacements as large as classical thermal motion's, the cubic forces are 24% of the harmonic ones. The strongest bonds set that figure, which says little of a loosely held atom. Over all the modes, most of which carry little heat, the phonons' widths are on average 41.6% of their frequencies, and would be 9.6% without four-phonon scattering. Four-phonon collisions make 67% of the scattering of those that carry the heat.", "Half of the heat is carried by phonons below 65 cm⁻¹, and nine tenths below 619, in a spectrum that reaches 991 and whose widest gap runs from 676 to 881. Half is carried by free paths of over 0.45 nm, in modes that hold 1.6% of the heat capacity. Half is carried by phonons that are faster than 1.8 km/s, and half by those that live longer than 0.29 ps. These medians follow whichever modes still carry the heat, so more scattering can raise them.", "By frequency, in steps of 100 cm⁻¹ from zero, the shares of the heat are 53, 8, 1, 25, 4, 0 and 9%, with 1% above 700. By branch, counted from the lowest at each wavevector, the first 6 carry 13, 21, 5, 7, 2 and 1%, and the other 60 together 50%.", "These are the 8 modes with the largest shares of the heat on this mesh of 294 wavevectors, each with its number of equivalent wavevectors, its frequency, speed and lifetime, and their joint share: branch 2 at q = (1/3, 0, 0), ×2, 17 cm⁻¹, 2.0 km/s, 3.2 ps, 3.3%; branch 2 at q = (0, 1/7, 0), ×2, 12 cm⁻¹, 1.9 km/s, 4.2 ps, 2.6%; branch 4 at q = (1/3, 0, 0), ×2, 34 cm⁻¹, 3.7 km/s, 0.70 ps, 2.5%; branch 1 at q = (0, 0, 1/7), ×2, 12 cm⁻¹, 1.9 km/s, 3.8 ps, 2.4%; branch 2 at q = (1/3, 0, 1/7), ×2, 26 cm⁻¹, 2.4 km/s, 2.0 ps, 2.1%; branch 1 at q = (0, 1/7, 0), ×2, 9 cm⁻¹, 1.5 km/s, 4.7 ps, 1.8%; branch 2 at q = (0, 1/7, 1/7), ×4, 22 cm⁻¹, 2.4 km/s, 0.96 ps, 1.7%; branch 2 at q = (0, 0, 1/7), ×2, 13 cm⁻¹, 2.1 km/s, 1.9 ps, 1.4%. The modes nearest Γ also stand for the longer waves that the mesh misses, so their shares, and those of the lowest frequencies, depend on the mesh. The four-phonon rates are sampled at random, so the lifetime and share of a mode that is scattered mostly that way can be far off.", "It would be 31% higher without four-phonon scattering, the same with one isotope of each element, and the same by relaxation times, which treat every collision as resisting the flow. Tunnelling between modes gives 91% of it, or 0.71 W/(m K), which is left out of the shares of the heat above. In grains of 100 nm, whose walls scatter every phonon, it is 0.78 W/(m K), or 100% as much. That includes 0.71 W/(m K) of tunnelling, which was calculated again with the walls' scattering added to the modes' widths. Of the heat in those grains, tunnelling aside, half is carried below 69 cm⁻¹ and nine tenths below 621, and the lowest three branches carry 39%. With tunnelling, the conductivity within such a grain is 0.73 W/(m K) along a, 0.81 along b and 0.81 along c. Tunnelling isn't calculated again for the mean values without four-phonon scattering and with one isotope of each element, but is held at 0.71 W/(m K).", "By the fitted force constants, the lowest optical mode at Γ is 26 cm⁻¹, with 46% of its kinetic energy on O (29% on O4 and 13% on O3), 32% on Se and 22% on K; and the lowest mode of the waves that double the cell, at the zone-boundary point q = (1, 0, 0), is 24 cm⁻¹, with 39% of its kinetic energy on K, 38% on O (19% on O3 and 15% on O4) and 23% on Se. Under 40 cm⁻¹ the fit can be off by tens of cm⁻¹, and can hide a weak instability. A mode can be low because its atoms are heavy, so these shares needn't show which atom is held most loosely.", "At 600 K its phonons are strongly damped. Heat then also shifts their frequencies, which is left out, and can change the value by a third or more. The widths and the four-phonon share may be too high, and the conductivity too low, since the crystal has stiff bonds, with phonons up to 991 cm⁻¹, and where such bonds swing, as in a molecular ion, this method can overstate four-phonon scattering.", "A separate calculation of its harmonic spectrum, by frozen waves, found no imaginary mode at its own wavevectors.", "The remaining notes are on the crystal's structure and ground state.", "Learned potentials relaxed some other structures of this formula and put them higher, and DFT didn't calculate them, so one may still be lower."]}, "run_times": {"this_property": ["Drawing of randomly displaced supercells: 2 s on 4 vCPUs (AMD EPYC).", "r²SCAN single point, 74 runs: from 6 s (66 atoms, 4 k-points) to 30 s (110 atoms, 2×2×2 k-mesh) on 16 vCPUs (AMD EPYC), summing to 18 min.", "r²SCAN DFPT permittivity and Born charges with their ground state (22 atoms, 3×3×3 k-mesh, further k-points of its own for the field's response): 20 s on 16 vCPUs (AMD EPYC).", "phono3py and FourPhonon, phonon Boltzmann transport with three-phonon scattering and randomly sampled four-phonon processes, after a fit of force constants to given forces (22 atoms, 294 three-phonon q-points): 7.8 min on 16 vCPUs (AMD EPYC).", "Together these used 6.9 vCPU-hours."]}}